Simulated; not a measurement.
{"material": "amorphous Si₃N₄ on Ge", "family": "amorphous insulators on silicon, germanium and other cubic channels", "design": {"channel": "Ge", "host": "Si", "guest": null, "share": 0.3, "nitrogen": 1}, "what": "one periodic stack of amorphous Si₃N₄ and Ge(001), with two interfaces", "formula": "Ge88N108Si73", "method": "A stack is periodic, with two abrupt interfaces on Ge(001), and has no native oxide, interlayer, hydrogen or fixed charge. The insulator has just enough extra anions to take the electrons of the faces' cut bonds. The insulator was melted and quenched between the faces by the learned potential PET-MAD, with every mass set to 25 u, under restraints that keep the channel whole, its back bonds free of anions, the anions apart and the film unpolarised. Then r²SCAN relaxed it for up to about eight steps at one k-point, with the channel's inner planes held, and lined up the two sides by the potentials at their atoms. The insulator's edges are medians over 4 cells of the glass alone, which PET-MAD quenched and r²SCAN relaxed. They are from PBE0 with 1/ε∞ of exact exchange, in one snapshot of PET-MAD's zero-point and 300 K vibrations. The channel's edges are HSE06's at r²SCAN's lattice, with the valence edge raised as spin–orbit coupling raises r²SCAN's. The code is our DFT code, but for the channel's lattice and spin–orbit shift and the glass's ε∞, which are VASP's.", "check_against_measurements": {"summary": "This method failed its check, against internal photoemission from one group on 12 channels and photoemission from seven groups on silicon. Between channels, a change in the insulator's conduction edge over the channel's valence edge was 0.68 eV off (root mean square), where 0.5 was allowed and predicting no change gives 0.70. A change of insulator was 0.69 eV off for electrons, against 0.64, and 0.87 for holes, against 0.92. Without silica, both were about twice as far off as predicting no change. Against internal photoemission, the conduction edges of insulators other than silica lay 0.5 eV too low on silicon, on average, and 0.5 eV too high on germanium. Barriers for holes were 0.7 eV too high on average, and Al₂O₃'s and HfO₂'s on silicon 0.9 to 2.3 eV too high. Nine of the alloy channels weren't compared, SiGe among them. The channel's gap, which the barrier for electrons subtracts, is unchecked, as are the density, the permittivity and the bonds.", "properties": {}}, "caveats": ["The potential feels no long-range field, and it sets where the ions near the interface end up, and so the interface's dipole. Melting eight pairs again in r²SCAN moved their mean barriers by up to 0.7 eV, and the standard errors leave that out.", "A stack has a gap if r²SCAN gives it over 0.3 eV at its one k-point. The others are averaged in, and the mean is unsound if they are the majority.", "By our own rule, a cell is partly crystallised if its cations' strongest Bragg peak is over half a perfect crystal's. Glassy ones have 0.15 to 0.4 of it, and some lie between.", "The hybrid's gaps of these glasses can miss those of real films by about 2 eV either way. Silica's is 9.9 eV against a measured 8.9 (Afanas'ev and Stesmans, 2000)."], "this_stack": {"electron_barrier_ev": null, "hole_barrier_ev": null, "r2scan_gap_at_one_k_point_ev": 0.151}, "mean_of_all_stacks": {"electron_barrier_ev": null, "hole_barrier_ev": null, "percent_with_a_gap": 10.0}, "partly_crystallised": false, "strongest_bragg_peak_of_the_cations": 0.193, "mean_atom_of_the_channel_faces": {"bonds_to_insulator_anions": 1.875, "bonds_to_insulator_cations": 0.188, "bonds_along_the_face": 0.125, "share_with_under_four_bonds": 0.0}, "largest_force_left_ev_angstrom": 1.108, "quench_ps": 13.8, "structure_from_learned_potential": {"lattice_angstrom": [[11.361, 0.0, 0.0], [0.0, 11.361, 0.0], [0.0, 0.0, 32.367]], "sites_fractional": [["Ge", 0.0055, 0.0114, 0.462], ["Ge", 0.2649, 0.2878, 0.4454], ["Ge", 0.9602, 0.5111, 0.4502], ["Ge", 0.2487, 0.802, 0.4388], ["Ge", 0.4541, 0.0078, 0.4428], ["Ge", 0.7496, 0.2846, 0.4329], ["Ge", 0.486, 0.4775, 0.431], ["Ge", 0.7622, 0.7763, 0.457], ["Ge", 0.1132, 0.3943, 0.404], ["Ge", 0.3506, 0.1354, 0.3935], ["Ge", 0.1064, 0.9034, 0.3947], ["Ge", 0.364, 0.6377, 0.3998], ["Ge", 0.621, 0.38, 0.383], ["Ge", 0.8774, 0.1204, 0.4054], ["Ge", 0.6121, 0.8835, 0.4055], ["Ge", 0.8675, 0.6442, 0.3995], ["Ge", 0.9993, 0.2507, 0.3571], ["Ge", 0.2447, 0.0007, 0.3493], ["Ge", 0.0018, 0.7558, 0.3528], ["Ge", 0.2449, 0.5057, 0.3545], ["Ge", 0.4921, 0.2432, 0.3494], ["Ge", 0.7473, 0.0009, 0.357], ["Ge", 0.5023, 0.7499, 0.355], ["Ge", 0.7569, 0.512, 0.3501], ["Ge", 0.125, 0.125, 0.3071], ["Ge", 0.375, 0.375, 0.3071], ["Ge", 0.125, 0.625, 0.3071], ["Ge", 0.375, 0.875, 0.3071], ["Ge", 0.625, 0.125, 0.3071], ["Ge", 0.875, 0.375, 0.3071], ["Ge", 0.625, 0.625, 0.3071], ["Ge", 0.875, 0.875, 0.3071], ["Ge", 0.0, 0.0, 0.2633], ["Ge", 0.25, 0.25, 0.2633], ["Ge", 0.0, 0.5, 0.2633], ["Ge", 0.25, 0.75, 0.2633], ["Ge", 0.5, 0.0, 0.2633], ["Ge", 0.75, 0.25, 0.2633], ["Ge", 0.5, 0.5, 0.2633], ["Ge", 0.75, 0.75, 0.2633], ["Ge", 0.125, 0.375, 0.2194], ["Ge", 0.375, 0.125, 0.2194], ["Ge", 0.125, 0.875, 0.2194], ["Ge", 0.375, 0.625, 0.2194], ["Ge", 0.625, 0.375, 0.2194], ["Ge", 0.875, 0.125, 0.2194], ["Ge", 0.625, 0.875, 0.2194], ["Ge", 0.875, 0.625, 0.2194], ["Ge", 0.0, 0.25, 0.1755], ["Ge", 0.25, 0.0, 0.1755], ["Ge", 0.0, 0.75, 0.1755], ["Ge", 0.25, 0.5, 0.1755], ["Ge", 0.5, 0.25, 0.1755], ["Ge", 0.75, 0.0, 0.1755], ["Ge", 0.5, 0.75, 0.1755], ["Ge", 0.75, 0.5, 0.1755], ["Ge", 0.125, 0.125, 0.1316], ["Ge", 0.375, 0.375, 0.1316], ["Ge", 0.125, 0.625, 0.1316], ["Ge", 0.375, 0.875, 0.1316], ["Ge", 0.625, 0.125, 0.1316], ["Ge", 0.875, 0.375, 0.1316], ["Ge", 0.625, 0.625, 0.1316], ["Ge", 0.875, 0.875, 0.1316], ["Ge", 0.0082, 0.0011, 0.0875], ["Ge", 0.2616, 0.2397, 0.0853], ["Ge", 0.0151, 0.4882, 0.0871], ["Ge", 0.2571, 0.7439, 0.088], ["Ge", 0.5006, 0.0035, 0.0878], ["Ge", 0.7613, 0.2448, 0.0855], ["Ge", 0.5041, 0.4939, 0.0894], ["Ge", 0.7621, 0.7424, 0.0939], ["Ge", 0.1543, 0.3735, 0.0404], ["Ge", 0.3971, 0.1298, 0.0371], ["Ge", 0.1392, 0.8744, 0.0467], ["Ge", 0.3906, 0.6243, 0.045], ["Ge", 0.6366, 0.3788, 0.0453], ["Ge", 0.9071, 0.1399, 0.0402], ["Ge", 0.6376, 0.8714, 0.055], ["Ge", 0.896, 0.6288, 0.051], ["Ge", 0.0224, 0.2964, 0.9865], ["Ge", 0.2785, 0.9774, 0.0007], ["Ge", 0.0063, 0.7569, 0.0039], ["Ge", 0.3095, 0.4755, 0.9979], ["Ge", 0.5167, 0.2804, 0.9922], ["Ge", 0.7918, 0.9704, 0.0171], ["Ge", 0.5693, 0.7059, 0.0154], ["Ge", 0.7277, 0.5555, 0.0156], ["N", 0.9055, 0.8571, 0.4769], ["N", 0.1528, 0.2895, 0.8365], ["N", 0.0534, 0.1112, 0.6991], ["Si", 0.4396, 0.0166, 0.7267], ["Si", 0.7729, 0.1742, 0.6973], ["Si", 0.1787, 0.6341, 0.9343], ["Si", 0.3906, 0.4012, 0.6327], ["N", 0.569, 0.6156, 0.5554], ["N", 0.5965, 0.7241, 0.7615], ["N", 0.3106, 0.2822, 0.6468], ["N", 0.3911, 0.8841, 0.7626], ["N", 0.9757, 0.5951, 0.5016], ["Si", 0.8345, 0.3685, 0.5523], ["N", 0.7846, 0.8114, 0.912], ["Si", 0.6671, 0.9036, 0.6987], ["Si", 0.6981, 0.662, 0.7283], ["Si", 0.5122, 0.2514, 0.4845], ["N", 0.6684, 0.6433, 0.8853], ["N", 0.8866, 0.8567, 0.9895], ["N", 0.9508, 0.9209, 0.8438], ["Si", 0.055, 0.2354, 0.8019], ["Si", 0.8969, 0.3849, 0.8594], ["N", 0.6468, 0.3152, 0.477], ["Si", 0.0165, 0.5504, 0.8351], ["N", 0.1088, 0.5161, 0.7963], ["Si", 0.4619, 0.1395, 0.8065], ["Si", 0.848, 0.4562, 0.9443], ["N", 0.8766, 0.2683, 0.6814], ["Si", 0.0224, 0.2753, 0.696], ["N", 0.5759, 0.7389, 0.9602], ["Si", 0.3004, 0.9464, 0.5208], ["N", 0.78, 0.0401, 0.8124], ["N", 0.3449, 0.8659, 0.9621], ["Si", 0.7008, 0.6922, 0.9334], ["Si", 0.3057, 0.2723, 0.8386], ["N", 0.5366, 0.0889, 0.7634], ["N", 0.2328, 0.8363, 0.5473], ["N", 0.6299, 0.4939, 0.8183], ["N", 0.8512, 0.3945, 0.6046], ["Si", 0.3162, 0.207, 0.538], ["Si", 0.5034, 0.5443, 0.5961], ["Si", 0.7238, 0.6295, 0.5503], ["N", 0.7162, 0.7583, 0.6855], ["Si", 0.7245, 0.6537, 0.6449], ["N", 0.992, 0.3705, 0.5343], ["N", 0.8175, 0.9922, 0.5586], ["N", 0.7615, 0.3864, 0.7589], ["N", 0.3761, 0.6707, 0.5005], ["N", 0.5864, 0.549, 0.473], ["N", 0.5783, 0.6119, 0.6378], ["Si", 0.6775, 0.2827, 0.9084], ["N", 0.6086, 0.8595, 0.8396], ["N", 0.9583, 0.0189, 0.9257], ["Si", 0.8497, 0.866, 0.5315], ["Si", 0.0586, 0.8089, 0.7334], ["N", 0.4393, 0.5465, 0.8832], ["N", 0.3502, 0.5276, 0.6034], ["N", 0.444, 0.2953, 0.8155], ["N", 0.1385, 0.7465, 0.6145], ["Si", 0.6864, 0.1112, 0.8452], ["N", 0.0285, 0.4505, 0.8791], ["N", 0.7584, 0.4895, 0.5323], ["Si", 0.1043, 0.8497, 0.5794], ["N", 0.4637, 0.2668, 0.5363], ["Si", 0.9356, 0.0, 0.798], ["Si", 0.1892, 0.2295, 0.6211], ["N", 0.7238, 0.2584, 0.5531], ["Si", 0.3674, 0.6713, 0.8658], ["Si", 0.9173, 0.28, 0.6294], ["N", 0.0453, 0.9693, 0.6079], ["N", 0.2022, 0.6021, 0.6631], ["Si", 0.2451, 0.0253, 0.849], ["N", 0.2928, 0.3406, 0.8885], ["Si", 0.0929, 0.2496, 0.5315], ["N", 0.7616, 0.5714, 0.9583], ["N", 0.0357, 0.5402, 0.5984], ["N", 0.4133, 0.4621, 0.6803], ["N", 0.3451, 0.9941, 0.886], ["N", 0.9171, 0.2761, 0.8201], ["N", 0.1106, 0.2781, 0.7516], ["N", 0.8786, 0.152, 0.6062], ["N", 0.4629, 0.1076, 0.6801], ["N", 0.1961, 0.0395, 0.9567], ["Si", 0.2205, 0.6114, 0.7799], ["N", 0.1764, 0.7465, 0.7605], ["N", 0.3126, 0.1271, 0.8186], ["Si", 0.0902, 0.11, 0.9281], ["Si", 0.6437, 0.0729, 0.935], ["Si", 0.6886, 0.3921, 0.7122], ["N", 0.5816, 0.3766, 0.884], ["N", 0.5389, 0.0745, 0.8458], ["Si", 0.7027, 0.4521, 0.4848], ["Si", 0.6912, 0.0545, 0.7665], ["N", 0.8233, 0.6099, 0.7515], ["Si", 0.7153, 0.7763, 0.864], ["Si", 0.1497, 0.7763, 0.861], ["N", 0.0789, 0.6696, 0.9669], ["Si", 0.2438, 0.6982, 0.5199], ["N", 0.2519, 0.5095, 0.7423], ["Si", 0.8497, 0.9233, 0.9426], ["Si", 0.574, 0.2755, 0.5738], ["N", 0.8235, 0.4238, 0.454], ["Si", 0.5132, 0.5708, 0.6831], ["N", 0.2205, 0.0886, 0.6422], ["Si", 0.7673, 0.5139, 0.7902], ["N", 0.028, 0.7007, 0.8412], ["Si", 0.5909, 0.1419, 0.6582], ["N", 0.009, 0.6939, 0.7035], ["Si", 0.4738, 0.7849, 0.7337], ["N", 0.7022, 0.047, 0.6794], ["Si", 0.796, 0.2621, 0.7856], ["Si", 0.9259, 0.5693, 0.7093], ["N", 0.1199, 0.8771, 0.689], ["Si", 0.6714, 0.8246, 0.7914], ["N", 0.0085, 0.4416, 0.7158], ["Si", 0.1037, 0.0068, 0.6592], ["Si", 0.118, 0.7303, 0.6659], ["N", 0.9639, 0.8687, 0.7699], ["N", 0.3384, 0.914, 0.4705], ["N", 0.2924, 0.0977, 0.7265], ["Si", 0.0126, 0.7452, 0.4972], ["Si", 0.2831, 0.8176, 0.7889], ["N", 0.6495, 0.267, 0.6886], ["Si", 0.257, 0.9329, 0.9232], ["N", 0.8122, 0.3657, 0.9042], ["N", 0.1825, 0.589, 0.5486], ["N", 0.3306, 0.0636, 0.5457], ["N", 0.5273, 0.3901, 0.6061], ["Si", 0.5011, 0.6147, 0.5091], ["Si", 0.9579, 0.0561, 0.575], ["Si", 0.146, 0.1196, 0.7405], ["N", 0.9897, 0.8136, 0.5455], ["Si", 0.4784, 0.8347, 0.9365], ["N", 0.263, 0.5182, 0.9458], ["Si", 0.1364, 0.34, 0.8873], ["Si", 0.1212, 0.4357, 0.7497], ["N", 0.2112, 0.886, 0.8284], ["N", 0.1234, 0.0776, 0.8766], ["N", 0.7132, 0.9162, 0.7504], ["N", 0.7886, 0.7551, 0.8183], ["Si", 0.9324, 0.7933, 0.8157], ["N", 0.0553, 0.0904, 0.787], ["N", 0.3243, 0.6795, 0.8131], ["N", 0.0644, 0.2905, 0.6433], ["N", 0.5259, 0.109, 0.4741], ["N", 0.8379, 0.5578, 0.666], ["N", 0.7931, 0.1551, 0.7485], ["N", 0.6818, 0.2478, 0.8199], ["N", 0.4385, 0.7901, 0.8873], ["N", 0.7432, 0.0086, 0.9658], ["N", 0.415, 0.3478, 0.4567], ["Si", 0.047, 0.5204, 0.5439], ["N", 0.2248, 0.6638, 0.8857], ["Si", 0.3073, 0.5616, 0.6969], ["N", 0.0801, 0.2594, 0.9323], ["N", 0.7189, 0.1414, 0.8946], ["N", 0.6126, 0.1506, 0.6059], ["Si", 0.3726, 0.4424, 0.9165], ["Si", 0.4937, 0.9409, 0.8699], ["N", 0.4259, 0.3936, 0.9672], ["Si", 0.7487, 0.127, 0.5792], ["N", 0.0193, 0.12, 0.5334], ["N", 0.2161, 0.248, 0.4969], ["N", 0.9161, 0.4101, 0.9853], ["N", 0.5512, 0.962, 0.9207], ["Si", 0.1913, 0.5986, 0.6051], ["Si", 0.896, 0.535, 0.6165], ["N", 0.749, 0.753, 0.5192], ["N", 0.8703, 0.5068, 0.8292], ["Si", 0.5866, 0.529, 0.8692], ["Si", 0.0287, 0.9615, 0.8839], ["Si", 0.3239, 0.1492, 0.6741], ["N", 0.7931, 0.6435, 0.5973], ["N", 0.4182, 0.6656, 0.7088], ["N", 0.1276, 0.8596, 0.9042], ["N", 0.1519, 0.736, 0.4784], ["N", 0.6294, 0.5287, 0.7134], ["N", 0.5179, 0.8978, 0.702], ["Si", 0.5771, 0.3521, 0.8289], ["N", 0.6121, 0.2183, 0.9529], ["N", 0.2022, 0.2604, 0.5708]]}, "structure_after_r2scan": {"lattice_angstrom": [[11.361, 0.0, 0.0], [0.0, 11.361, 0.0], [0.0, 0.0, 32.367]], "sites_fractional": [["Ge", 0.9796, 0.0029, 0.463], ["Ge", 0.2519, 0.2919, 0.4417], ["Ge", 0.9489, 0.4971, 0.4449], ["Ge", 0.2435, 0.7802, 0.435], ["Ge", 0.4603, 0.9659, 0.4443], ["Ge", 0.7375, 0.2779, 0.4254], ["Ge", 0.4798, 0.4777, 0.4256], ["Ge", 0.7565, 0.7559, 0.4529], ["Ge", 0.1041, 0.3911, 0.4005], ["Ge", 0.368, 0.1535, 0.3988], ["Ge", 0.1118, 0.9067, 0.3989], ["Ge", 0.3598, 0.6317, 0.3954], ["Ge", 0.617, 0.3832, 0.3781], ["Ge", 0.8676, 0.1185, 0.4059], ["Ge", 0.6169, 0.8657, 0.4017], ["Ge", 0.8694, 0.6399, 0.3969], ["Ge", 0.9958, 0.2452, 0.356], ["Ge", 0.2539, 0.0047, 0.3531], ["Ge", 0.0013, 0.7626, 0.3534], ["Ge", 0.24, 0.5008, 0.3522], ["Ge", 0.4926, 0.2436, 0.3463], ["Ge", 0.7472, 0.9971, 0.3558], ["Ge", 0.4969, 0.7444, 0.3522], ["Ge", 0.7581, 0.5131, 0.348], ["Ge", 0.125, 0.125, 0.3071], ["Ge", 0.375, 0.375, 0.3071], ["Ge", 0.125, 0.625, 0.3071], ["Ge", 0.375, 0.875, 0.3071], ["Ge", 0.625, 0.125, 0.3071], ["Ge", 0.875, 0.375, 0.3071], ["Ge", 0.625, 0.625, 0.3071], ["Ge", 0.875, 0.875, 0.3071], ["Ge", 0.0, 0.0, 0.2633], ["Ge", 0.25, 0.25, 0.2633], ["Ge", 0.0, 0.5, 0.2633], ["Ge", 0.25, 0.75, 0.2633], ["Ge", 0.5, 0.0, 0.2633], ["Ge", 0.75, 0.25, 0.2633], ["Ge", 0.5, 0.5, 0.2633], ["Ge", 0.75, 0.75, 0.2633], ["Ge", 0.125, 0.375, 0.2194], ["Ge", 0.375, 0.125, 0.2194], ["Ge", 0.125, 0.875, 0.2194], ["Ge", 0.375, 0.625, 0.2194], ["Ge", 0.625, 0.375, 0.2194], ["Ge", 0.875, 0.125, 0.2194], ["Ge", 0.625, 0.875, 0.2194], ["Ge", 0.875, 0.625, 0.2194], ["Ge", 0.0, 0.25, 0.1755], ["Ge", 0.25, 0.0, 0.1755], ["Ge", 0.0, 0.75, 0.1755], ["Ge", 0.25, 0.5, 0.1755], ["Ge", 0.5, 0.25, 0.1755], ["Ge", 0.75, 0.0, 0.1755], ["Ge", 0.5, 0.75, 0.1755], ["Ge", 0.75, 0.5, 0.1755], ["Ge", 0.125, 0.125, 0.1316], ["Ge", 0.375, 0.375, 0.1316], ["Ge", 0.125, 0.625, 0.1316], ["Ge", 0.375, 0.875, 0.1316], ["Ge", 0.625, 0.125, 0.1316], ["Ge", 0.875, 0.375, 0.1316], ["Ge", 0.625, 0.625, 0.1316], ["Ge", 0.875, 0.875, 0.1316], ["Ge", 0.009, 0.9981, 0.0862], ["Ge", 0.26, 0.2374, 0.0841], ["Ge", 0.0145, 0.4865, 0.0864], ["Ge", 0.2565, 0.7419, 0.0869], ["Ge", 0.5019, 0.0004, 0.087], ["Ge", 0.7605, 0.2434, 0.0846], ["Ge", 0.5037, 0.4913, 0.0882], ["Ge", 0.7627, 0.7411, 0.0926], ["Ge", 0.147, 0.3658, 0.0376], ["Ge", 0.3903, 0.1192, 0.0348], ["Ge", 0.1325, 0.8643, 0.0439], ["Ge", 0.3854, 0.6164, 0.0423], ["Ge", 0.6307, 0.3707, 0.0425], ["Ge", 0.9006, 0.1292, 0.0379], ["Ge", 0.6338, 0.8645, 0.0523], ["Ge", 0.8911, 0.6213, 0.0487], ["Ge", 0.014, 0.281, 0.9833], ["Ge", 0.2676, 0.9667, 0.9964], ["Ge", 0.9995, 0.7453, 0.0003], ["Ge", 0.3025, 0.4643, 0.9944], ["Ge", 0.5084, 0.268, 0.9894], ["Ge", 0.7867, 0.9595, 0.0131], ["Ge", 0.5647, 0.6972, 0.013], ["Ge", 0.7231, 0.5459, 0.0132], ["N", 0.897, 0.8441, 0.4737], ["N", 0.1413, 0.2682, 0.8316], ["N", 0.0427, 0.0891, 0.6937], ["Si", 0.4253, 0.9926, 0.7221], ["Si", 0.7589, 0.1511, 0.6927], ["Si", 0.1669, 0.6164, 0.9306], ["Si", 0.378, 0.3775, 0.6265], ["N", 0.5575, 0.5952, 0.5504], ["N", 0.581, 0.7015, 0.7563], ["N", 0.3019, 0.2544, 0.6378], ["N", 0.3749, 0.8613, 0.7566], ["N", 0.9664, 0.5738, 0.4964], ["Si", 0.821, 0.3447, 0.5467], ["N", 0.7711, 0.7918, 0.9074], ["Si", 0.6527, 0.8801, 0.6945], ["Si", 0.6828, 0.638, 0.724], ["Si", 0.4924, 0.2542, 0.4772], ["N", 0.6557, 0.6218, 0.8815], ["N", 0.8781, 0.843, 0.9851], ["N", 0.9385, 0.8991, 0.8389], ["Si", 0.042, 0.2123, 0.798], ["Si", 0.8838, 0.3632, 0.8555], ["N", 0.6317, 0.3031, 0.4698], ["Si", 0.0023, 0.5284, 0.8307], ["N", 0.0916, 0.4955, 0.7905], ["Si", 0.448, 0.1177, 0.8017], ["Si", 0.834, 0.4369, 0.9409], ["N", 0.8652, 0.2363, 0.6734], ["Si", 0.0087, 0.2514, 0.6911], ["N", 0.5641, 0.7205, 0.9566], ["Si", 0.2917, 0.9199, 0.5181], ["N", 0.7672, 0.02, 0.8078], ["N", 0.3326, 0.8509, 0.9583], ["Si", 0.6879, 0.6728, 0.9297], ["Si", 0.2931, 0.2501, 0.8345], ["N", 0.5219, 0.0679, 0.7578], ["N", 0.2203, 0.8111, 0.5423], ["N", 0.6154, 0.4723, 0.814], ["N", 0.8395, 0.3713, 0.5982], ["Si", 0.3031, 0.1809, 0.5319], ["Si", 0.4907, 0.5224, 0.5911], ["Si", 0.712, 0.6066, 0.5462], ["N", 0.7013, 0.7341, 0.6806], ["Si", 0.7123, 0.6296, 0.6408], ["N", 0.9786, 0.3425, 0.5266], ["N", 0.8063, 0.9705, 0.5519], ["N", 0.7442, 0.3622, 0.7545], ["N", 0.3651, 0.6496, 0.4949], ["N", 0.581, 0.5411, 0.4678], ["N", 0.5659, 0.5876, 0.6322], ["Si", 0.6648, 0.2632, 0.9051], ["N", 0.5926, 0.836, 0.8349], ["N", 0.9433, 0.0012, 0.9203], ["Si", 0.8393, 0.8404, 0.5278], ["Si", 0.0437, 0.7837, 0.7291], ["N", 0.4259, 0.5256, 0.8787], ["N", 0.3371, 0.5032, 0.5962], ["N", 0.4302, 0.2733, 0.8106], ["N", 0.1255, 0.7207, 0.6098], ["Si", 0.6714, 0.0895, 0.841], ["N", 0.0168, 0.4285, 0.8734], ["N", 0.7487, 0.4688, 0.5269], ["Si", 0.0931, 0.8241, 0.5755], ["N", 0.4523, 0.2387, 0.5285], ["Si", 0.9217, 0.9773, 0.7935], ["Si", 0.1754, 0.2028, 0.6157], ["N", 0.7105, 0.235, 0.5449], ["Si", 0.3539, 0.651, 0.8622], ["Si", 0.9088, 0.258, 0.6232], ["N", 0.0359, 0.9486, 0.6005], ["N", 0.1894, 0.5766, 0.6576], ["Si", 0.2303, 0.0039, 0.844], ["N", 0.2805, 0.3224, 0.8836], ["Si", 0.0804, 0.2236, 0.523], ["N", 0.7494, 0.5536, 0.9549], ["N", 0.0229, 0.5144, 0.5923], ["N", 0.3988, 0.4389, 0.6738], ["N", 0.3301, 0.9726, 0.8807], ["N", 0.904, 0.2544, 0.8152], ["N", 0.0977, 0.2549, 0.7466], ["N", 0.8778, 0.1377, 0.5934], ["N", 0.4499, 0.0802, 0.6731], ["N", 0.1827, 0.0214, 0.9514], ["Si", 0.2066, 0.5886, 0.7754], ["N", 0.1648, 0.7232, 0.7546], ["N", 0.2979, 0.1054, 0.813], ["Si", 0.0755, 0.0916, 0.9232], ["Si", 0.6296, 0.0546, 0.9318], ["Si", 0.6622, 0.3656, 0.7106], ["N", 0.5691, 0.3554, 0.8795], ["N", 0.5245, 0.0503, 0.8402], ["Si", 0.6931, 0.4382, 0.4794], ["Si", 0.6761, 0.032, 0.7627], ["N", 0.8077, 0.5834, 0.7462], ["Si", 0.7008, 0.7545, 0.8598], ["Si", 0.1355, 0.7559, 0.8564], ["N", 0.0677, 0.6542, 0.9631], ["Si", 0.2328, 0.6725, 0.5152], ["N", 0.2372, 0.486, 0.7373], ["Si", 0.8359, 0.9043, 0.9384], ["Si", 0.5627, 0.2516, 0.5678], ["N", 0.8115, 0.4125, 0.4475], ["Si", 0.4988, 0.5479, 0.6776], ["N", 0.2076, 0.0629, 0.6361], ["Si", 0.7519, 0.4904, 0.7864], ["N", 0.0154, 0.6788, 0.8358], ["Si", 0.579, 0.1171, 0.6532], ["N", 0.9954, 0.6683, 0.6986], ["Si", 0.4586, 0.7616, 0.7287], ["N", 0.6908, 0.023, 0.6732], ["Si", 0.7818, 0.2382, 0.7818], ["Si", 0.9109, 0.544, 0.7051], ["N", 0.1013, 0.852, 0.683], ["Si", 0.6556, 0.8012, 0.7872], ["N", 0.994, 0.4151, 0.7103], ["Si", 0.0916, 0.9841, 0.6554], ["Si", 0.1042, 0.7046, 0.6617], ["N", 0.9487, 0.8453, 0.7648], ["N", 0.3338, 0.8909, 0.4676], ["N", 0.2787, 0.0738, 0.7198], ["Si", 0.0049, 0.7232, 0.4931], ["Si", 0.2691, 0.7948, 0.7843], ["N", 0.6356, 0.2439, 0.6826], ["Si", 0.2434, 0.9133, 0.9191], ["N", 0.7986, 0.3467, 0.9003], ["N", 0.1704, 0.5639, 0.5429], ["N", 0.3297, 0.0398, 0.5386], ["N", 0.5133, 0.3672, 0.5978], ["Si", 0.4915, 0.5979, 0.5045], ["Si", 0.9489, 0.0287, 0.5667], ["Si", 0.1331, 0.099, 0.7359], ["N", 0.9799, 0.7902, 0.5409], ["Si", 0.4658, 0.8159, 0.9332], ["N", 0.251, 0.5004, 0.9419], ["Si", 0.1245, 0.3194, 0.883], ["Si", 0.1063, 0.4126, 0.7452], ["N", 0.1966, 0.8648, 0.8229], ["N", 0.1079, 0.0579, 0.8712], ["N", 0.6969, 0.8941, 0.7459], ["N", 0.7739, 0.7331, 0.8136], ["Si", 0.9179, 0.771, 0.8115], ["N", 0.0401, 0.0684, 0.7811], ["N", 0.3106, 0.6575, 0.8085], ["N", 0.0545, 0.2683, 0.6377], ["N", 0.481, 0.1239, 0.4471], ["N", 0.8275, 0.5361, 0.6602], ["N", 0.7776, 0.1328, 0.7436], ["N", 0.6661, 0.2247, 0.815], ["N", 0.4253, 0.7698, 0.8839], ["N", 0.7301, 0.9898, 0.9617], ["N", 0.3995, 0.3577, 0.4537], ["Si", 0.0354, 0.4948, 0.5387], ["N", 0.2108, 0.644, 0.8813], ["Si", 0.2935, 0.5374, 0.6923], ["N", 0.0677, 0.2409, 0.9276], ["N", 0.7015, 0.1216, 0.8903], ["N", 0.6047, 0.1288, 0.5999], ["Si", 0.3598, 0.4228, 0.9129], ["Si", 0.4791, 0.9205, 0.8662], ["N", 0.4157, 0.3784, 0.9631], ["Si", 0.7395, 0.1074, 0.573], ["N", 0.0081, 0.0816, 0.5179], ["N", 0.2065, 0.227, 0.4904], ["N", 0.9052, 0.3917, 0.981], ["N", 0.5381, 0.9429, 0.9163], ["Si", 0.1787, 0.5731, 0.6009], ["Si", 0.8831, 0.5119, 0.6115], ["N", 0.74, 0.7294, 0.5133], ["N", 0.857, 0.4836, 0.8242], ["Si", 0.5729, 0.5078, 0.8654], ["Si", 0.0141, 0.9414, 0.8795], ["Si", 0.312, 0.1233, 0.6681], ["N", 0.7811, 0.6224, 0.5924], ["N", 0.4037, 0.6428, 0.7024], ["N", 0.1144, 0.8405, 0.899], ["N", 0.1426, 0.7133, 0.4729], ["N", 0.6147, 0.5051, 0.7072], ["N", 0.5037, 0.8742, 0.6967], ["Si", 0.5632, 0.33, 0.8251], ["N", 0.5998, 0.2011, 0.9494], ["N", 0.181, 0.2212, 0.5637]]}, "definitions": "The barrier for holes is the channel's valence edge less the insulator's, and that for electrons is the insulator's conduction edge less the channel's. By our own rule, the glass's valence edge passes over one filled level for every 20 anions, which in oxides usually puts it 0.2 to 0.7 eV under the highest, and with nitrogen can put it further. Its conduction edge passes over up to as many empty levels that are spread over fewer than ten atoms.", "notes_on_the_results": {"why_null": "Most of this design's stacks have no gap, so charge can cross their interfaces and pin the line-up. The mean barriers are left null, as are those of each stack with no gap."}, "run_times": ["r²SCAN and HSE06 on the channel's crystal in our DFT code (8 atoms): 44 s on 16 vCPUs (Intel Xeon).", "melt, quench and vibrations of the glass with PET-MAD, 6 runs (133 atoms): 1,193 to 2,616 s each on 4 vCPUs (AMD EPYC, Intel Xeon).", "r²SCAN relaxation of the glass in our DFT code, 4 runs (133 atoms): 79 to 290 s each on 16 vCPUs (AMD EPYC, Intel Xeon).", "levels of the glass in our DFT code, once with HSE06 and twice with dielectric-dependent PBE0, 4 runs (133 atoms): 159 to 554 s each on 16 vCPUs (AMD EPYC).", "r²SCAN relaxation of the glass in our DFT code, with no result, 2 runs: 426 to 489 s each on 16 vCPUs (AMD EPYC, Intel Xeon).", "melt and quench of the insulator on the channel with PET-MAD, 10 runs (269 atoms): 846 to 1,929 s each on 16 vCPUs (AMD EPYC, Intel Xeon).", "r²SCAN relaxation of the stack in our DFT code, 10 runs (269 atoms): 257 to 773 s each on 16 vCPUs (AMD EPYC, Intel Xeon)."]}